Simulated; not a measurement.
{"material": "Hf₅Ga₃ on Ga₂AsSb(110)", "family": "metallic compounds on III–V and II–VI semiconductors", "design": {"semiconductor": "Ga2AsSb", "face": "(110)", "contact": "Hf5Ga3"}, "name": "Hf₅Ga₃ on Ga₂AsSb(110)", "semiconductor": "Ga2AsSb", "semiconductor_face": "(110)", "contact": "Hf5Ga3", "contact_structure": "relaxed from COD 1523286", "contact_space_group": "P6_3/mcm", "spin": "none, so any magnetic order is left out", "terminating_element": null, "segregated_element": null, "method": "Periodic cells of alternating semiconductor and contact, each with two interfaces and its own orientation of the contact, which takes the strain. The learned potential PET-MAD chose each cell's endings and arrangement. Our DFT code then relaxed all but the semiconductor's middle in r²SCAN (PAW, 480 eV). A barrier joins r²SCAN's Fermi level to the bulk's HSE06 band edges through the electrostatic potential in that middle, with spin–orbit coupling in the valence edge. It and the interface energy are means of the cell's two interfaces. The interface energy is against the bulk semiconductor and the strained contact, whose strain energy is the learned potential's, at the chemical potentials given, which are in the middle of any range that is left free, and against the pure element for any added atoms. That with no reservoir has each cell at the potentials that favour it least, of those that the two crystals allow with the difference between the two mixed elements held as given. A relaxation has settled once its forces are under 0.12 eV/Å and the next step promises under 0.03 eV, or once they are under 0.35 eV/Å and two steps have gained under 0.03 eV.", "check_against_measurements": {"summary": "This method failed its comparison with measurements on such contacts. Against 47 published barriers of cleanly laid contacts on III–V crystals, nearly all pure metals and two on an antimony-covered face, it was 0.30 eV off (root mean square), and 0.19 eV too low on average. The difference between two contacts on one crystal was 0.22 eV off, which is worse than the 0.17 eV of predicting none, though the difference between two semiconductors under one metal did beat that. These compounds, the ordered alloys and interface energies are unchecked. So these values are this method's, and aren't known to be a real contact's.", "properties": {}}, "notes": ["arsenic's chemical potential is against its layers as r²SCAN relaxed them, which lie much further apart than in grey arsenic", "every interface is clean and at 0 K; the search lets the outer 3 to 4 Å of each crystal mix, which for a reactive metal can take up most or all of the contact, as that may be only 11 Å thick", "the search is short and can miss the lowest arrangement, and the barriers have no image lowering or band bending", "the k-mesh is shifted to leave out the zone's centre, so states at a band's very edge aren't sampled; a negative barrier means that the Fermi level lies in the band, and its size is rough", "VASP supplied the band edges' small steps from the k-mesh to the true extrema, and the spin–orbit shift", "the two mixed elements' chemical potentials differ as the energies of formation of GaAs and GaSb do, or as nearly as the contact allows", "Ga₂AsSb is an ordered crystal, which stands for the alloy with equal parts", "a parent compound's calculated gap is 0.2 to 0.4 eV too narrow, so this crystal's is probably narrower than the real alloy's"], "caution": "Some of these results are doubtful; see the notes after them.", "electron_barrier_eV": -0.04, "hole_barrier_eV": 0.45, "hse06_band_gap_eV": 0.41, "interface_energy_J_per_m2": 0.15, "interface_energy_with_no_reservoir_J_per_m2": 0.21, "values_are": "means over the cells", "cells_without_a_result": 0, "barrier_standard_error_eV": 0.14, "barrier_standard_error_is": "from the 0.14 eV by which such a contact's cells usually scatter", "chemical_potentials_against_the_elements_eV": {"Ga": -0.2, "As": -0.63, "Sb": -0.2, "Hf": -0.7}, "cells": [{"contact_face": "(10-10)", "contact_strains_percent": [4.9, 4.0], "area_angstrom2": 49.3, "formula": "As14Ga39Hf23Sb13", "electron_barrier_eV": -0.04, "hole_barrier_eV": 0.45, "interface_energy_J_per_m2": 0.15, "rough_electron_barriers_at_the_semiconductors_upper_and_lower_faces_from_the_field_in_its_middle_eV": [0.02, -0.1], "k_mesh": [4, 4, 1], "largest_force_eV_per_angstrom": 0.068, "relaxation_settled": true, "thickest_mixed_layer_angstrom": 1.5, "contact_atoms": 36, "contact_atoms_over_3.6_angstrom_from_the_semiconductors": 22, "structure_from_the_learned_potential": {"lattice_angstrom": [[0.0, 5.905, 0.0], [-8.351, 0.0, 0.0], [2.175, -0.552, 41.45]], "species": ["Ga", "Ga", "Hf", "Hf", "Hf", "Hf", "As", "Ga", "Hf", "Hf", "As", "Ga", "Ga", "Sb", "Sb", "Ga", "As", "As", "Ga", "Ga", "Ga", "Ga", "Sb", "Sb", "As", "Ga", "As", "Ga", "Ga", "Sb", "Ga", "Sb", "As", "Ga", "As", "Ga", "Ga", "Sb", "Ga", "Sb", "As", "Ga", "As", "Ga", "Ga", "Sb", "Ga", "Sb", "As", "As", "Ga", "Ga", "Ga", "Ga", "Sb", "Sb", "As", "As", "Hf", "Ga", "Ga", "Ga", "Sb", "Hf", "Hf", "Ga", "Ga", "Hf", "Hf", "Hf", "Hf", "Ga", "Ga", "Ga", "Ga", "Hf", "Hf", "Hf", "Hf", "Hf", "Hf", "Ga", "Ga", "Hf", "Hf", "Hf", "Hf", "Ga", "Ga"], "cartesian_positions_angstrom": [[-2.598, 3.155, -16.728], [-5.906, 6.136, -16.732], [-0.084, 4.64, -16.439], [-0.062, 1.687, -16.312], [-5.284, 3.192, -15.687], [-3.261, 6.144, -15.653], [-7.542, 3.247, -14.216], [-0.954, 6.01, -14.176], [-1.933, 3.178, -14.086], [-6.497, 6.006, -14.038], [-4.178, 4.608, -13.49], [-4.27, 1.789, -13.464], [-0.082, 5.766, -11.734], [-2.082, 1.635, -11.57], [-6.156, 1.448, -11.444], [-4.091, 5.749, -11.201], [-0.021, 4.487, -9.513], [-4.146, 4.354, -9.241], [-6.303, 3.125, -9.393], [-2.06, 3.046, -9.366], [-8.343, 5.784, -7.332], [-4.18, 5.837, -7.254], [-6.285, 1.49, -7.332], [-2.062, 1.459, -7.302], [-4.176, 4.429, -5.22], [-6.264, 3.055, -5.22], [-8.351, 4.429, -5.22], [-2.088, 3.055, -5.22], [-4.176, 5.803, -3.132], [-6.264, 1.476, -3.132], [-8.351, 5.803, -3.132], [-2.088, 1.476, -3.132], [-4.176, 4.429, -1.044], [-6.264, 3.055, -1.044], [-8.351, 4.429, -1.044], [-2.088, 3.055, -1.044], [-4.176, 5.803, 1.044], [-6.264, 1.476, 1.044], [-8.351, 5.803, 1.044], [-2.088, 1.476, 1.044], [-4.176, 4.429, 3.132], [-6.264, 3.055, 3.132], [-8.351, 4.429, 3.132], [-2.088, 3.055, 3.132], [-4.176, 5.803, 5.22], [-6.264, 1.476, 5.22], [-8.351, 5.803, 5.22], [-2.088, 1.476, 5.22], [-4.175, 4.334, 7.195], [-0.016, 4.492, 7.335], [-2.037, 3.044, 7.311], [-6.338, 3.068, 7.341], [-4.102, 5.941, 8.998], [-0.072, 5.716, 9.557], [-6.23, 1.472, 9.515], [-2.042, 1.623, 9.525], [-4.179, 4.729, 11.145], [-0.347, 3.734, 11.126], [-3.994, 2.181, 11.664], [-6.412, 4.119, 12.066], [-6.525, 1.214, 12.276], [-2.015, 4.134, 13.107], [-1.908, 1.011, 13.17], [-4.4, 5.575, 13.777], [-8.173, 2.706, 13.915], [-5.326, 2.625, 14.074], [-7.232, 5.574, 14.09], [-3.025, 2.684, 15.436], [-1.136, 5.472, 15.567], [-6.264, 4.104, 16.219], [-6.264, 1.152, 16.222], [-3.756, 5.586, 16.523], [-0.417, 2.596, 16.587], [-4.554, 2.626, 17.943], [-7.944, 5.574, 17.987], [-2.092, 1.136, 18.364], [-2.09, 4.092, 18.357], [-7.211, 2.626, 19.042], [-5.293, 5.566, 19.026], [-4.134, 2.612, 20.627], [-0.021, 5.568, 20.655], [-1.161, 2.626, 20.636], [-2.999, 5.561, 20.639], [-7.217, 2.612, 22.24], [-5.303, 5.572, 22.237], [-2.068, 4.095, 22.933], [-2.083, 1.142, 22.897], [-4.569, 2.6, 23.301], [-7.942, 5.608, 23.323]]}, "structure_relaxed_in_r2scan": {"lattice_angstrom": [[0.0, 5.905, 0.0], [-8.351, 0.0, 0.0], [2.153, -0.549, 41.463]], "species": ["Ga", "Ga", "Hf", "Hf", "Hf", "Hf", "As", "Ga", "Hf", "Hf", "As", "Ga", "Ga", "Sb", "Sb", "Ga", "As", "As", "Ga", "Ga", "Ga", "Ga", "Sb", "Sb", "As", "Ga", "As", "Ga", "Ga", "Sb", "Ga", "Sb", "As", "Ga", "As", "Ga", "Ga", "Sb", "Ga", "Sb", "As", "Ga", "As", "Ga", "Ga", "Sb", "Ga", "Sb", "As", "As", "Ga", "Ga", "Ga", "Ga", "Sb", "Sb", "As", "As", "Hf", "Ga", "Ga", "Ga", "Sb", "Hf", "Hf", "Ga", "Ga", "Hf", "Hf", "Hf", "Hf", "Ga", "Ga", "Ga", "Ga", "Hf", "Hf", "Hf", "Hf", "Hf", "Hf", "Ga", "Ga", "Hf", "Hf", "Hf", "Hf", "Ga", "Ga"], "cartesian_positions_angstrom": [[-2.587, 3.127, -16.728], [-5.886, 6.163, -16.756], [-0.057, 4.646, -16.491], [-0.057, 1.675, -16.381], [-5.267, 3.19, -15.77], [-3.222, 6.129, -15.745], [-7.499, 3.241, -14.263], [-0.936, 6.009, -14.234], [-1.854, 3.2, -14.07], [-6.45, 6.028, -14.077], [-4.133, 4.637, -13.513], [-4.222, 1.791, -13.566], [-0.128, 5.746, -11.756], [-2.106, 1.664, -11.549], [-6.248, 1.439, -11.464], [-4.138, 5.785, -11.199], [-0.047, 4.497, -9.509], [-4.168, 4.362, -9.238], [-6.324, 3.124, -9.414], [-2.072, 3.057, -9.348], [-8.351, 5.776, -7.336], [-4.199, 5.844, -7.257], [-6.3, 1.498, -7.338], [-2.072, 1.456, -7.293], [-4.176, 4.429, -5.22], [-6.264, 3.055, -5.22], [-8.351, 4.429, -5.22], [-2.088, 3.055, -5.22], [-4.176, 5.803, -3.132], [-6.264, 1.476, -3.132], [-8.351, 5.803, -3.132], [-2.088, 1.476, -3.132], [-4.176, 4.429, -1.044], [-6.264, 3.055, -1.044], [-8.351, 4.429, -1.044], [-2.088, 3.055, -1.044], [-4.176, 5.803, 1.044], [-6.264, 1.476, 1.044], [-8.351, 5.803, 1.044], [-2.088, 1.476, 1.044], [-4.176, 4.429, 3.132], [-6.264, 3.055, 3.132], [-8.351, 4.429, 3.132], [-2.088, 3.055, 3.132], [-4.176, 5.803, 5.22], [-6.264, 1.476, 5.22], [-8.351, 5.803, 5.22], [-2.088, 1.476, 5.22], [-4.172, 4.335, 7.18], [-0.002, 4.496, 7.337], [-2.03, 3.05, 7.324], [-6.322, 3.065, 7.342], [-4.142, 5.928, 9.0], [-0.069, 5.728, 9.568], [-6.248, 1.511, 9.534], [-2.07, 1.587, 9.499], [-4.149, 4.71, 11.166], [-0.286, 3.728, 11.109], [-4.036, 2.141, 11.626], [-6.397, 4.124, 12.126], [-6.508, 1.134, 12.362], [-1.963, 4.162, 13.132], [-1.929, 1.041, 13.154], [-4.417, 5.565, 13.799], [-8.132, 2.686, 13.915], [-5.289, 2.629, 14.123], [-7.262, 5.514, 14.174], [-3.015, 2.645, 15.506], [-1.154, 5.48, 15.612], [-6.248, 4.083, 16.343], [-6.284, 1.137, 16.236], [-3.764, 5.602, 16.536], [-0.414, 2.607, 16.593], [-4.53, 2.547, 17.972], [-7.96, 5.575, 18.005], [-2.062, 1.13, 18.398], [-2.1, 4.087, 18.345], [-7.207, 2.598, 19.032], [-5.286, 5.582, 19.004], [-4.1, 2.622, 20.632], [-0.058, 5.561, 20.652], [-1.135, 2.655, 20.64], [-3.026, 5.526, 20.637], [-7.227, 2.605, 22.257], [-5.306, 5.578, 22.242], [-2.088, 4.09, 22.957], [-2.077, 1.141, 22.858], [-4.575, 2.574, 23.273], [-7.95, 5.612, 23.291]]}}], "notes_on_the_results": {"notes": ["at electron barriers under 0.19 eV the Fermi level is inside r²SCAN's own conduction band, whose electrons may hold the barrier up", "in its cell the two crystals have mixed, so the interface isn't abrupt: the barrier there is that of the mixed layer found, and not of the contact's own crystal and face, and the interface energy includes the heat of that reaction, as far as this thin cell and short search let it go", "the search could add or remove atoms at the chemical potentials given, as if from a reservoir, and the interface energy includes what that gained; had the two crystals been their only source, with pure elements left over or the alloy's proportions shifted, the same cells would give 0.21 J/m², or less if those elements reacted in turn"]}, "run_times": ["structure search with the learned potential PET-MAD (89 atoms): 557 s on 16 vCPUs (AMD EPYC).", "r²SCAN relaxation in our DFT code (89 atoms): 108 s on 16 vCPUs (AMD EPYC).", "r²SCAN single point in our DFT code (89 atoms): 417 s on 16 vCPUs (AMD EPYC)."]}